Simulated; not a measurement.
{"material": "amorphous SiO₂/largely crystalline HfO₂ with an oxide layer of Lu, at 3.6×10¹⁴ cations/cm²", "family": "thinner and thicker dipole layers between amorphous silica and largely crystalline hafnia", "design": {"dopant": "Lu", "codopant": null, "share": 50, "cations": 4}, "added_cations_1e14_per_cm2": {"Lu": 3.63}, "method": "Learned potentials made this structure. NEP89 quenched the two films, and PET-MAD relaxed them, and then, with every mass set to 25 u, melted the middle of the stack at 5000 K, held it at 3200 K for 4.5 ps, cooled it to 1400 K in 9 ps and then to 100 K, and relaxed it. r²SCAN at 500 eV (PAW, Γ point, dipole correction) then relaxed it for up to 12 steps, towards 0.12 eV/Å. Atoms tagged 0 stayed where the potentials put them, and those tagged 2 moved as one body. The undoped stacks' and crystalline oxides' values were calculated beforehand in the DFT code, with the same PAW files. A threshold shift is the vacuum step of a blank, which is the same stack with a layer of HfO₂, less this stack's. The blank's layer has as many cations as this one. What HSE06 adds to the blank is taken from a blank with eight. No cell was tested for whether bonds still join the silica to the hafnia.", "check_against_measurements": "At this dose the method failed its check. With La, Al and Y, mean shifts from the blank were 0.165 V off, where predicting no shift gives 0.166, though the three came out in the measured order. From the stack with no layer, which wasn't the check's zero, they were 0.05 V off. The measured values were interpolated or scaled from other doses, and the other elements and quantities are unchecked at this one. No measured shift was compared for Lu.", "limits": "There is no silicon channel, gate metal or fixed charge, and the layer was put at the interface by hand. The potentials have no explicit long-range electrostatics. PET-MAD's energies favour large dipoles more than r²SCAN's do, so it probably exaggerates differences between layers. The slab's free faces can set its gap. The melt's height is fixed by an assumed volume for each oxide, which the added thickness mostly repeats.", "note": "This is one small glass. Its step scatters from glass to glass by 0.6 to 1.2 V, depending on the layer, so only the mean of many is a prediction. A state's shares are as the DFT code divides it among the atoms, and another division would give other shares.", "zero_of_the_shifts": "The blank only adds HfO₂ to HfO₂, which should shift nothing, yet its vacuum step lies 0.21 ± 0.05 V from that of the stack with no layer, for an unknown cause. So the zero of these shifts is unsure by about that much, and those from the blank were mostly more negative than the measured ones. This layer's mean shift is negative from the blank and positive from the stack with no layer, so the calculation doesn't show which way it moves a threshold.", "threshold_shift_of_all_cells_V": {"mean": -0.047, "standard_error": 0.087, "cells": 128, "mean_from_the_stack_with_no_layer": 0.166}, "r2SCAN": {"vacuum_step_hafnia_less_silica_eV": -1.195, "slab_gap_eV": 4.393, "highest_filled_state_shares": {"O": 0.91, "Si": 0.03, "Hf": 0.0, "Lu": 0.06}, "lowest_empty_state_shares": {"O": 0.44, "Si": 0.01, "Hf": 0.54, "Lu": 0.01}, "threshold_shift_V": -0.885, "largest_force_left_eV_per_angstrom": 0.117, "dopants": {"Lu": {"effective_coordination_number": 4.72, "oxygen_bond_angstrom": 2.172, "share_of_its_oxygens_on_Si": 0.56, "share_of_its_oxygens_on_Hf": 0.56}}, "Si_O_Si_bridges": 38, "oxygens_on_one_Si": 20, "O_O_bonds": 0}, "structure_from_the_learned_potentials": {"cell_angstrom": [10.5, 10.5, 28.0], "elements": "O O O O O Si O Si O O O O Si O Si O Si O Si O O O O Si O Si Si Si O Si O O O Si O Si Si O Si Si O O Si O O Si O Si O O O O O O O Si Si O O O O Si O O O O O O Si O O Si O Hf O O O O Hf Hf O O Hf O O Hf O O Hf O Hf O O O O O Hf O Hf O O O O O O O Hf O O O Hf Hf Hf O O Hf O Hf Hf O O O Hf Hf Hf O O O O O O Hf Hf Hf O O Hf O O O O O O Hf Lu O O O O Lu Lu O O Lu", "tags": "0001011101010110011000000001011011100000001011011100110001011111101111011222212112112211212122221211222212212112211212122211112221121112111112121111111111", "positions_angstrom": [[1.98, 3.914, 8.031], [7.871, 2.614, 8.149], [5.545, 5.747, 6.653], [4.445, 7.492, 9.874], [4.013, 0.08, 6.073], [5.484, 1.759, 12.548], [3.438, 5.158, 10.705], [10.341, 5.905, 11.376], [9.98, 6.447, 5.271], [8.756, 6.083, 11.047], [4.756, 4.007, 8.421], [8.698, 9.921, 18.146], [0.583, 4.335, 8.761], [6.528, 8.978, 10.471], [4.754, 7.78, 13.661], [0.914, 9.46, 9.011], [7.845, 2.907, 6.534], [1.399, 1.461, 10.281], [2.049, 0.018, 9.66], [8.814, 4.104, 6.013], [8.344, 1.584, 5.699], [6.611, 7.559, 8.33], [1.002, 4.284, 5.617], [5.262, 9.753, 6.689], [1.362, 9.98, 6.497], [8.335, 0.04, 6.221], [10.143, 5.045, 6.112], [0.109, 1.414, 11.298], [5.351, 8.254, 6.066], [7.986, 0.223, 16.866], [0.358, 10.489, 12.054], [2.798, 0.661, 8.325], [2.672, 4.192, 16.768], [6.717, 9.542, 11.969], [5.04, 2.764, 11.397], [9.176, 7.733, 5.91], [5.084, 4.227, 6.851], [10.095, 8.07, 7.206], [2.203, 3.553, 6.443], [0.196, 9.522, 7.562], [6.27, 3.27, 6.283], [4.989, 9.603, 8.276], [10.495, 3.678, 13.576], [9.394, 0.018, 7.476], [9.171, 1.452, 10.528], [7.48, 5.08, 11.288], [2.123, 1.965, 6.138], [4.572, 6.244, 10.934], [6.382, 0.602, 11.871], [6.112, 5.688, 10.714], [6.756, 10.362, 6.56], [8.835, 9.25, 5.292], [4.4, 6.786, 12.45], [5.688, 8.948, 13.047], [10.26, 2.956, 8.933], [2.582, 0.539, 6.725], [6.294, 7.138, 6.783], [0.002, 5.054, 12.743], [7.734, 7.048, 6.102], [7.522, 4.5, 16.562], [7.997, 3.747, 10.475], [1.38, 4.825, 15.989], [7.295, 4.865, 12.879], [0.358, 7.393, 11.735], [2.88, 9.985, 10.903], [10.331, 5.324, 7.714], [5.434, 7.023, 14.884], [0.643, 5.12, 10.174], [8.741, 2.689, 9.513], [0.31, 2.528, 12.452], [3.7, 4.014, 6.035], [5.607, 8.436, 9.27], [3.681, 9.682, 17.093], [1.818, 7.251, 21.201], [5.315, 0.568, 22.729], [0.067, 0.881, 20.902], [5.314, 3.375, 22.667], [0.101, 4.725, 17.025], [8.818, 2.001, 21.196], [5.164, 0.498, 17.508], [1.935, 1.104, 14.694], [1.815, 0.568, 22.724], [3.658, 3.284, 18.42], [7.066, 6.996, 17.151], [5.319, 8.628, 22.675], [5.319, 7.252, 21.205], [6.651, 9.733, 16.769], [5.167, 4.301, 15.246], [3.568, 9.916, 22.3], [1.799, 7.792, 19.032], [0.069, 9.918, 22.298], [5.308, 4.506, 18.182], [3.567, 0.882, 20.908], [8.818, 5.815, 22.726], [5.313, 5.814, 22.728], [7.072, 8.66, 20.723], [10.086, 8.846, 12.786], [0.067, 6.134, 20.906], [0.41, 0.521, 15.816], [5.391, 7.297, 19.107], [1.816, 5.814, 22.722], [3.567, 6.135, 20.906], [1.814, 3.375, 22.661], [7.067, 6.136, 20.913], [9.162, 3.42, 14.401], [3.561, 3.404, 20.711], [0.065, 4.664, 22.291], [3.938, 1.98, 16.868], [0.067, 8.655, 20.72], [8.746, 4.633, 18.831], [10.419, 3.205, 18.53], [3.563, 4.665, 22.292], [5.316, 2.0, 21.199], [8.771, 2.173, 19.099], [1.581, 6.225, 15.307], [7.069, 9.918, 22.304], [7.106, 1.618, 17.154], [1.816, 2.0, 21.193], [6.981, 8.516, 18.571], [1.821, 8.626, 22.67], [8.816, 3.376, 22.665], [0.062, 3.406, 20.708], [7.141, 3.862, 14.546], [5.347, 5.904, 16.544], [10.48, 8.638, 18.502], [5.369, 9.801, 19.041], [7.065, 3.409, 20.714], [7.068, 0.886, 20.915], [8.819, 8.627, 22.678], [0.686, 9.191, 14.394], [8.915, 0.244, 15.576], [7.066, 4.665, 22.297], [7.121, 3.341, 18.458], [3.74, 8.366, 18.597], [8.764, 7.43, 19.077], [8.822, 0.569, 22.726], [8.836, 6.005, 17.42], [1.828, 2.593, 19.063], [3.717, 6.989, 17.071], [3.392, 8.591, 14.121], [0.096, 1.995, 17.016], [3.576, 8.658, 20.719], [1.007, 9.719, 17.155], [8.819, 7.254, 21.206], [2.624, 10.301, 13.057], [1.273, 3.758, 14.663], [4.101, 1.325, 13.344], [8.208, 9.198, 12.495], [5.3, 2.08, 19.029], [2.119, 8.124, 15.835], [3.694, 3.321, 9.95], [6.383, 2.253, 13.817], [10.228, 7.402, 17.007], [3.416, 2.737, 14.982]]}, "structure_after_r2SCAN": {"cell_angstrom": [10.5, 10.5, 28.0], "elements": "O O O O O Si O Si O O O O Si O Si O Si O Si O O O O Si O Si Si Si O Si O O O Si O Si Si O Si Si O O Si O O Si O Si O O O O O O O Si Si O O O O Si O O O O O O Si O O Si O Hf O O O O Hf Hf O O Hf O O Hf O O Hf O Hf O O O O O Hf O Hf O O O O O O O Hf O O O Hf Hf Hf O O Hf O Hf Hf O O O Hf Hf Hf O O O O O O Hf Hf Hf O O Hf O O O O O O Hf Lu O O O O Lu Lu O O Lu", "tags": "0001011101010110011000000001011011100000001011011100110001011111101111011222212112112211212122221211222212212112211212122211112221121112111112121111111111", "positions_angstrom": [[1.98, 3.914, 8.031], [7.871, 2.614, 8.149], [5.545, 5.747, 6.653], [4.344, 7.343, 9.681], [4.013, 0.08, 6.073], [5.458, 1.608, 12.409], [3.408, 5.016, 10.643], [10.277, 5.868, 11.312], [9.98, 6.447, 5.271], [8.708, 6.039, 10.916], [4.756, 4.007, 8.421], [8.566, 9.647, 17.844], [0.583, 4.335, 8.761], [6.378, 8.755, 10.521], [4.685, 7.626, 13.549], [0.914, 9.46, 9.011], [7.845, 2.907, 6.534], [1.406, 1.393, 10.26], [2.064, -0.023, 9.634], [8.814, 4.104, 6.013], [8.344, 1.584, 5.699], [6.611, 7.559, 8.33], [1.002, 4.284, 5.617], [5.262, 9.753, 6.689], [1.362, 9.98, 6.497], [8.335, 0.04, 6.221], [10.143, 5.045, 6.112], [0.068, 1.318, 11.207], [5.351, 8.254, 6.066], [7.87, -0.04, 16.556], [0.29, 10.396, 11.965], [2.798, 0.661, 8.325], [2.6, 3.98, 16.572], [6.602, 9.406, 11.964], [4.998, 2.642, 11.299], [9.176, 7.733, 5.91], [5.084, 4.227, 6.851], [10.095, 8.07, 7.206], [2.203, 3.553, 6.443], [0.196, 9.522, 7.562], [6.27, 3.27, 6.283], [4.989, 9.603, 8.276], [10.384, 3.598, 13.431], [9.394, 0.018, 7.476], [9.155, 1.324, 10.401], [7.439, 5.032, 11.177], [2.123, 1.965, 6.138], [4.546, 6.118, 10.764], [6.352, 0.464, 11.712], [6.083, 5.572, 10.516], [6.756, 10.362, 6.56], [8.835, 9.25, 5.292], [4.455, 6.704, 12.263], [5.528, 8.938, 13.07], [10.26, 2.956, 8.933], [2.582, 0.539, 6.725], [6.294, 7.138, 6.783], [-0.111, 5.026, 12.685], [7.734, 7.048, 6.102], [7.405, 4.257, 16.352], [8.016, 3.644, 10.513], [1.31, 4.624, 15.809], [7.203, 4.882, 12.766], [0.3, 7.359, 11.634], [2.934, 9.894, 10.816], [10.331, 5.324, 7.714], [5.379, 6.824, 14.728], [0.65, 5.096, 10.169], [8.748, 2.639, 9.494], [0.208, 2.489, 12.289], [3.7, 4.014, 6.035], [5.523, 8.359, 9.232], [3.542, 9.417, 16.831], [1.708, 6.929, 20.903], [5.206, 0.246, 22.431], [-0.042, 0.559, 20.604], [5.205, 3.053, 22.369], [0.046, 4.53, 16.851], [8.709, 1.678, 20.898], [5.048, 0.22, 17.204], [1.843, 0.935, 14.463], [1.706, 0.246, 22.426], [3.556, 2.986, 18.16], [6.989, 6.744, 16.888], [5.21, 8.306, 22.377], [5.209, 6.93, 20.908], [6.539, 9.47, 16.447], [5.044, 4.111, 15.026], [3.459, 9.594, 22.002], [1.682, 7.513, 18.72], [-0.04, 9.596, 22.0], [5.203, 4.211, 17.949], [3.458, 0.56, 20.611], [8.709, 5.493, 22.428], [5.204, 5.492, 22.431], [6.962, 8.338, 20.426], [9.975, 8.766, 12.68], [-0.042, 5.812, 20.609], [0.321, 0.321, 15.574], [5.289, 6.998, 18.8], [1.707, 5.492, 22.424], [3.458, 5.813, 20.608], [1.704, 3.053, 22.364], [6.958, 5.814, 20.616], [9.049, 3.333, 14.239], [3.452, 3.082, 20.414], [-0.044, 4.342, 21.993], [3.846, 1.728, 16.581], [-0.042, 8.333, 20.423], [8.636, 4.36, 18.578], [10.309, 2.946, 18.265], [3.454, 4.343, 21.995], [5.207, 1.678, 20.902], [8.672, 1.883, 18.803], [1.499, 6.0, 15.09], [6.959, 9.596, 22.007], [7.001, 1.35, 16.863], [1.707, 1.678, 20.895], [6.884, 8.252, 18.272], [1.711, 8.304, 22.372], [8.707, 3.054, 22.367], [-0.047, 3.084, 20.41], [7.036, 3.748, 14.341], [5.234, 5.674, 16.364], [10.363, 8.394, 18.225], [5.271, 9.512, 18.735], [6.956, 3.087, 20.416], [6.958, 0.563, 20.617], [8.71, 8.305, 22.38], [0.606, 9.01, 14.256], [8.838, 0.0, 15.29], [6.956, 4.343, 22.0], [7.019, 3.059, 18.178], [3.635, 8.092, 18.321], [8.67, 7.152, 18.795], [8.713, 0.247, 22.428], [8.752, 5.748, 17.176], [1.716, 2.271, 18.769], [3.589, 6.726, 16.821], [3.259, 8.324, 13.979], [-0.054, 1.826, 16.698], [3.467, 8.336, 20.421], [0.878, 9.559, 16.971], [8.709, 6.932, 20.908], [2.625, 10.1, 12.94], [1.17, 3.569, 14.496], [4.091, 1.145, 13.208], [8.076, 9.029, 12.496], [5.188, 1.764, 18.742], [1.959, 7.898, 15.669], [3.641, 3.182, 9.854], [6.394, 2.092, 13.643], [10.115, 7.19, 16.705], [3.32, 2.582, 14.747]]}, "run_times": ["melt and quench of 2 cells with the learned potential PET-MAD, 64 runs (154 atoms): 1,735 to 4,875 s each on 4 vCPUs (AMD EPYC, Intel Xeon).", "r²SCAN relaxation, 128 runs (154 atoms): 93 to 988 s each on 16 vCPUs (AMD EPYC, Intel Xeon).", "HSE06 single point, 4 runs (154 atoms): 385 to 633 s each on 16 vCPUs (AMD EPYC, Intel Xeon)."]}